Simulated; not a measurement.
{"formula": "ScPd7Sb2", "space_group": "I4/mmm", "property": "plasma frequency and Fermi velocity", "method": {"name": "r²SCAN", "program": "The DFT code and BoltzTraP2 26.3.1", "known_error": "In our tests on 28 metals, its plasma frequencies missed the measured ones by 13% in the median and were mostly too high, most of all in the magnets Fe and FeSn, at 1.7 and 2.6 times the measured."}, "notes": ["BoltzTraP2 interpolated the bands from 302 irreducible k-points. The sums over the Fermi surface are at 300 K, without spin–orbit coupling. The plasma frequency is Drude's, unscreened. All electrons are taken to have one mean free path λ, which isn't calculated. Correlations that make electrons heavier are left out."], "values": {"plasma_frequency_eV": 4.1, "rms_fermi_velocity_1e5_m_per_s": 6.52, "resistivity_times_mean_free_path_1e-16_ohm_m2": 21.3, "lowest_plasma_frequency_eV": 3.95, "highest_plasma_frequency_eV": 4.38, "resistivity_times_mean_free_path_along_best_axis_1e-16_ohm_m2": 19.9, "resistivity_times_mean_free_path_along_worst_axis_1e-16_ohm_m2": 22.1}, "structure": {"cell": {"a": 4.007, "c": 22.174}, "sites": [["Sc", "2a", 0, 0, 0], ["Pd", "2b", 0, 0, 0.5], ["Pd", "4d", 0, 0.5, 0.25], ["Pd", "8g", 0, 0.5, 0.0891], ["Sb", "4e", 0, 0, 0.3319]], "relaxed_in": "r²SCAN", "starting_structure": "a calculated one from the Alexandria database"}, "ground_state": {"method": "r²SCAN", "program": "dft", "energy_above_hull_meV_per_atom": 33, "magnetic_order": "none"}, "notes_on_the_results": {"notes": ["The plasma frequency is 3.95 eV in the ab plane and 4.38 along c, with a root mean square of 4.10. On their own k-mesh, these sums have 0.27 states per eV and atom at the Fermi level.", "The resistivity times λ is 22.1 × 10⁻¹⁶ Ω m² in the ab plane and 19.9 along c, with a harmonic mean of 21.3."]}, "run_times": {"this_property": ["r²SCAN single point with band energies (10 atoms, 256 k-points, bands at 60 k-points): 24 s on 4 vCPUs (AMD EPYC).", "r²SCAN single point with band energies, 4 runs (10 atoms, 256 k-points): from 11 s (bands at 119 k-points) to 20 s (bands at 320 k-points) on 16 vCPUs (AMD EPYC), summing to 66 s.", "BoltzTraP2, band interpolation and Boltzmann transport, 3 runs (10 atoms, 5 bands): from 7 s (119 irreducible k-points) to 8 s (302 irreducible k-points) on 4 vCPUs (Intel Xeon), summing to 23 s.", "Together these used 21 vCPU-minutes."]}}